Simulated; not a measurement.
{"formula": "Pt5Cu4Al", "space_group": "P4/mmm", "property": "orbital make-up of the electronic states", "method": {"name": "r²SCAN, with Löwdin's projections of the states", "program": "our DFT code", "known_error": "In our tests on 61 crystals, our DFT code and VASP agreed within 0.05 eV on a centre and 1 point on a share nine times in ten, but another choice of orbitals often changes a share by 10 to 60% of itself, and typically moves a centre by 0.1 eV, or by 0.3 for an early metal's d and 0.7 for a metal's p."}, "notes": ["Our DFT code projects the states on free atoms' orbitals, made orthogonal by Löwdin's method, and our own script averages over energy, so counts and shares are approximate.", "A shell's centre is the mean energy of the middle 80% of its filled states, over all its element's atoms, and its marks are the means around their 10% and 90% points. Its count includes its share of the bonds, so a formally empty shell has one too.", "Energies are from the Fermi level, and states are counted down to −12 eV, or −17 for Al 3p. A shell may have gaps between its marks, so its centre is a mean and needn't be a level. Weight in a distant band can pull a mark far out, and the centre too.", "Densities of states are of both spins, and are converged to about 5%, except beside narrow peaks and in dips. Those at the Fermi level are averaged over about 0.1 eV, so beside a steep edge they take in its tail.", "The rest of the states lies in shells that aren't named, such as most elements' outer s, or in no orbital, as between the atoms. Most metals' empty p shells aren't projected on, so their neighbours' counts and shares take in part of that weight.", "These states are calculated without spin–orbit coupling, which would split Pt 5d."], "values": {"filled_shells": {"Pt 5d": {"electrons_per_atom": 9.2, "centre_eV": -3.22, "lower_mark_eV": -5.6, "upper_mark_eV": -0.7}, "Cu 3d": {"electrons_per_atom": 9.7, "centre_eV": -2.27, "lower_mark_eV": -4.3, "upper_mark_eV": -0.9}, "Al 3p": {"electrons_per_atom": 2.2, "centre_eV": -5.1, "lower_mark_eV": -8.6, "upper_mark_eV": -1.3}}, "states_at_the_fermi_level_per_eV_per_atom": 0.46, "mean_states_per_eV_per_atom_in_ranges_from_the_fermi_level": {"−1.5 to 0 eV": 1.49, "−0.3 to 0 eV": 1.03, "0 to 0.3 eV": 0.27, "0 to 1.5 eV": 0.28}, "shares_at_the_fermi_level_percent": {"Pt 5d": 58, "Cu 3d": 26, "Al 3p": 4, "the rest": 12}, "states_at_the_fermi_level_per_eV_per_atom_of_its_element": {"Pt 5d": 0.53, "Cu 3d": 0.3, "Al 3p": 0.19}}, "structure": {"cell": {"a": 3.04, "c": 14.63}, "sites": [["Pt", "1a", 0, 0, 0], ["Pt", "2g", 0, 0, 0.1994], ["Pt", "2g", 0, 0, 0.4008], ["Cu", "2h", 0.5, 0.5, 0.0992], ["Cu", "2h", 0.5, 0.5, 0.2957], ["Al", "1d", 0.5, 0.5, 0.5]], "relaxed_in": "r²SCAN", "starting_structure": "a calculated one from the Alexandria database"}, "ground_state": {"method": "r²SCAN", "program": "our DFT code", "energy_above_hull_meV_per_atom": 48, "magnetic_order": "none"}, "notes_on_the_results": {"notes": ["Within 1.5 eV of the Fermi level the density of states, per eV and atom and averaged over about 0.1 eV, is highest (2.70) at the lower end of that range. Within 1.5 eV of the Fermi level it is lowest (0.22) at +0.65 eV."]}, "run_times": {"this_property": ["Our DFT code, r²SCAN single point with density of states (10 atoms, 432 k-points, 2,420-point k-mesh for the density of states): 15 s on 16 vCPUs (AMD EPYC)."]}}